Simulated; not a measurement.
{"formula": "MoTe2", "space_group": "R3m", "property": "point defect", "of": {"defect": "N on Te's site", "site": ["Te", "3a", 0, 0, 0.2494]}, "method": {"name": "r²SCAN+rVV10 supercell at one k-point, searched from several starting structures in PBEsol, corrected for its size, and set against HSE06's band edges", "program": "VASP 6.6.1, with our DFT code for the band edges and the permittivity, and pydefect 0.10.1 for the correction", "known_error": "Twenty-four acceptors' levels were 0.26 eV from measured ones on average, and mostly too deep; formation energies were 0.5 eV off for Schottky and Frenkel pairs, nearly all in halides, and a like calculation of neutral oxygen vacancies was 0.8 eV off."}, "notes": ["Charges from +1 to −1 were calculated, in a supercell of 48 atoms whose images lie 10.8 Å apart. There, at one mean-value k-point, away from Γ, VASP relaxed seven defect structures with PBEsol, and then, with r²SCAN+rVV10, the best at each charge that the defect held. A relaxation stops, often at its first step in the second functional, once it is predicted to gain under 4 meV more in the first or 8 meV in the second, and that gain is counted. One that runs out of steps may have up to 50 meV left. The size correction (after Kumagai and Oba) uses a static permittivity of 9 to 20 by axis. Of two sites it is on the one that is lowest at a charge of −1, by 0.02 eV in PBEsol. Its other charges were started only there, and on another site its levels may differ.", "N₂ is taken as no richer than at 1000 K and 1 bar, and all else is at 0 K.", "The remaining notes are on the crystal's structure and ground state.", "Without spin–orbit coupling, a narrow gap in r²SCAN+rVV10 of a compound of Sb, Te, Hg or Tl can be too wide as well as too narrow."], "caution": "Some of these results are doubtful; see the notes after them.", "structure": {"cell": {"a": 3.546, "c": 21.336}, "sites": [["Mo", "3a", 0, 0, 0], ["Te", "3a", 0, 0, 0.2494], ["Te", "3a", 0, 0, 0.4174]], "relaxed_in": "r²SCAN+rVV10", "starting_structure": "a calculated one from the Alexandria database"}, "values": {"host_band_gap_eV": 1.25, "stable_charges": [0, -1], "transition_levels": [{"charges": "0/-1", "above_valence_band_eV": 0.28, "below_conduction_band_eV": 0.97, "kind": "probably a shallow acceptor"}], "formation_energy_with_fermi_level_at_valence_band_top_eV": {"0": 1.7, "-1": 1.98}, "formation_energy_with_fermi_level_in_mid_gap_eV": 1.36, "growth_for_these_energies": {"favours_the_defect": "most", "chemical_potentials_from_elements_at_0_K_eV": {"N": -1.03, "Te": -0.34}, "in_equilibrium_with": ["N₂ gas at 1000 K and 1 bar", "solid Mo₃Te₄ from the Materials Project"]}, "unpaired_electrons": {"0": 1, "-1": 0}}, "ground_state": {"method": "r²SCAN+rVV10", "program": "our DFT code", "energy_above_hull_meV_per_atom": 0, "magnetic_order": "none"}, "notes_on_the_results": {"notes": ["Aligned by the mean electrostatic potential, HSE06's valence-band top lies 0.22 eV below r²SCAN+rVV10's, and its conduction-band bottom 0.12 eV above r²SCAN+rVV10's, whose gap is 0.91 eV with the supercell's settings. These values leave out spin–orbit coupling, which narrows the ground state's gap by 0.02 eV. Unless it is said below, a deep level stays put while those edges move, so its depth changes by that edge's shift.", "At a charge of 0 the hole has a wide orbital made of the band's own states, so that hole's energy is counted from the valence-band top, and moves with it from r²SCAN to HSE06.", "At a charge of −1, it has 3 Mo at 1.98 to 2.01 Å, where Te had 3 Mo at 2.72 Å, and lies 1.0 Å off the site. At a charge of 0, with one unpaired electron and 70% of the atoms' spin on six Mo and one N, it has 3 Mo at 1.98 to 2.01 Å, where Te had 3 Mo at 2.72 Å, and lies 1.0 Å off the site.", "The following capture's numbers are only for information, and aren't settled, since a carrier has a wide orbital, which so small a cell confines. At a charge of 0 the defect can capture an electron from the conduction-band bottom, which frees 0.97 eV. The atoms then move, by 1.0 amu^½ Å in mass-weighted distance, and give 0.04 eV to phonons, so the emission peaks at 0.93 eV. They relax too little within the cell for the phonons' energy to be told from noise, but by a classical estimate the band is 0.11 eV wide at half its height at 300 K. As it came, that energy is 35 meV, for a Huang–Rhys factor of 1.2, which is only for information. The two states' parabolas cross 5.2 eV up, which is the classical barrier to capture without light. Any error in HSE06's gap passes into these energies.", "The level (0/−1) is probably shallow, since nearly all of its depth is the correction for the cell's size. Only the nearest neighbours are listed, so longer bonds may be left out."]}, "run_times": {"this_property": ["Our DFT code, r²SCAN single point, 2 runs (3 atoms): 6 s (196 k-points) and 7 s (578 k-points) on 4 vCPUs (AMD EPYC).", "Our DFT code, r²SCAN single point with band energies, 3 runs (3 atoms): from 7 s (196 k-points, bands at 95 k-points) to 7 s (256 k-points, bands at 4 k-points) on 4 vCPUs (AMD EPYC), summing to 21 s.", "Our DFT code, HSE06 single point with band energies (3 atoms, 256 k-points, bands at 4 k-points): 49 s on 16 vCPUs (AMD EPYC).", "Our DFT code, r²SCAN DFPT Γ-point phonons, permittivity and Born charges with their ground state (3 atoms, 338 k-points, further k-points of its own for the field's response): 42 s on 4 vCPUs (AMD EPYC).", "pydefect, finite-size charge corrections, 8 runs: 2 to 3 s each on 4 vCPUs (AMD EPYC), summing to 20 s.", "Its runs, timed or not, include those on the perfect crystal, and any on an element, but not those behind its hull of competing phases."]}}